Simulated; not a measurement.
{"formula": "PbBi2Ta2O9", "space_group": "Cmcm", "property": "phonon spectrum", "method": {"name": "harmonic phonons by finite displacements in r²SCAN", "program": "Our DFT code for the forces and phonopy 4.13 for the interpolation, with our own scripts for the force constants and sums", "known_error": "In our tests of r²SCAN, 11 of 136 crystals with a measured structure had an imaginary mode, and in 7 crystals whose lowest mode was at 20i to 73i cm⁻¹, VASP's lay within 9 cm⁻¹ of it."}, "notes": ["The force constants are from frozen waves at 6 distinct wavevectors, on a superlattice that is at least 11 Å across.", "The LO–TO splitting is from Born charges and ε∞ found by perturbation theory in our DFT code with r²SCAN.", "The optical frequencies at Γ are without the shift of the longitudinal modes.", "The zone's boundary is listed only where a wave doubles the cell.", "The dispersion's lines are in the reciprocal axes of the conventional cell, and run from Γ up to the wave that doubles the primitive cell. A point with * is interpolated, which is least sure for the lowest branches, and can make a real mode imaginary. At ζ = 0 the longitudinal modes have their shift for that direction.", "A negative frequency is an imaginary one.", "Wavevectors q are in the reciprocal axes of the conventional cell.", "The vibrations are calculated without spin–orbit coupling, which can shift them with such heavy atoms."], "caution": "Some of these results are doubtful; see the notes after them.", "structure": {"cell": {"a": 24.987, "b": 5.56, "c": 5.551}, "sites": [["Pb", "4c", 0, 0.2487, 0.25], ["Bi", "8g", 0.2004, 0.2902, 0.25], ["Ta", "8g", 0.0855, 0.7484, 0.25], ["O", "4c", 0, 0.7938, 0.25], ["O", "8e", 0.0876, 0, 0], ["O", "8e", 0.2493, 0, 0], ["O", "8e", 0.4304, 0, 0], ["O", "8g", 0.1587, 0.6751, 0.25]], "relaxed_in": "r²SCAN", "starting_structure": "a calculated one from the Materials Cloud three-dimensional crystals database, as copied in the data set Massive Atomic Diversity"}, "values": {"has_imaginary_modes": true, "most_imaginary_frequency_cm-1": -45, "most_imaginary_at": "Γ", "highest_frequency_cm-1": 921, "optical_frequencies_at_gamma_cm-1": [-45, -20, 29, 37, 38, 39, 46, 56, 57, 59, 60, 70, 70, 71, 74, 77, 87, 87, 104, 114, 117, 120, 121, 134, 147, 154, 155, 166, 170, 175, 176, 178, 187, 187, 193, 211, 216, 226, 236, 241, 251, 256, 274, 278, 278, 285, 292, 305, 314, 321, 324, 346, 355, 360, 368, 373, 377, 389, 403, 408, 422, 432, 436, 441, 449, 454, 521, 540, 549, 558, 565, 569, 578, 624, 631, 642, 651, 740, 789, 918, 920], "highest_longitudinal_frequency_at_gamma_cm-1": 921, "frequencies_at_zone_boundary_cm-1": {"q = (1, 0, 0)": [-38, -22, -22, 6, 16, 32, 37, 39, 49, 50, 54, 57, 67, 68, 68, 71, 72, 74, 82, 89, 93, 104, 116, 120, 127, 130, 131, 134, 147, 152, 162, 168, 170, 184, 188, 193, 197, 201, 208, 211, 232, 237, 241, 255, 259, 266, 278, 285, 285, 304, 306, 316, 325, 347, 351, 355, 364, 376, 379, 387, 402, 416, 420, 422, 429, 432, 444, 449, 523, 540, 543, 549, 558, 569, 578, 598, 624, 631, 641, 652, 789, 789, 918, 920], "q = (1/2, 1/2, 0)": [19, 20, 38, 38, 43, 45, 49, 50, 59, 64, 68, 73, 75, 78, 89, 91, 111, 118, 120, 121, 123, 124, 135, 136, 137, 140, 146, 151, 166, 172, 173, 176, 182, 195, 196, 199, 201, 212, 228, 228, 234, 242, 242, 253, 266, 273, 291, 296, 300, 308, 311, 334, 353, 355, 360, 362, 364, 366, 390, 390, 405, 405, 422, 424, 430, 432, 444, 461, 467, 470, 546, 546, 587, 597, 601, 607, 635, 638, 677, 678, 840, 851, 870, 881], "q = (1, 0, 1/2)": [36, 36, 49, 49, 54, 54, 54, 54, 59, 59, 67, 67, 85, 85, 90, 90, 98, 98, 122, 122, 123, 123, 144, 144, 147, 147, 155, 155, 155, 155, 184, 184, 205, 205, 206, 206, 210, 210, 217, 217, 225, 225, 249, 249, 278, 278, 283, 283, 305, 305, 342, 342, 350, 350, 366, 366, 369, 369, 378, 378, 398, 398, 425, 425, 434, 434, 450, 450, 490, 490, 513, 513, 603, 603, 611, 611, 648, 648, 669, 669, 853, 853, 864, 864], "q = (1/2, 1/2, 1/2)": [38, 38, 40, 40, 53, 53, 57, 57, 62, 62, 65, 65, 72, 72, 77, 77, 86, 86, 107, 107, 115, 115, 127, 127, 138, 138, 154, 154, 157, 157, 195, 195, 200, 200, 215, 215, 218, 218, 249, 249, 284, 284, 296, 296, 304, 304, 312, 312, 316, 316, 318, 318, 341, 341, 348, 348, 369, 369, 373, 373, 427, 427, 430, 430, 455, 455, 463, 463, 490, 490, 493, 493, 537, 537, 551, 551, 655, 655, 655, 655, 865, 865, 866, 866], "q = (0, 0, 1/2)": [38, 38, 45, 45, 54, 54, 56, 56, 60, 60, 77, 77, 77, 77, 96, 96, 115, 115, 122, 122, 125, 125, 131, 131, 148, 148, 161, 161, 164, 164, 181, 181, 190, 190, 208, 208, 209, 209, 216, 216, 230, 230, 239, 239, 283, 283, 296, 296, 302, 302, 332, 332, 352, 352, 359, 359, 370, 370, 383, 383, 399, 399, 425, 425, 432, 432, 459, 459, 483, 483, 513, 513, 603, 603, 611, 611, 648, 648, 670, 670, 853, 853, 864, 864]}, "dispersion_cm-1": {"(ζ, 0, 0)": {"ζ = 0": [-45, -20, 0, 0, 0, 29, 37, 38, 39, 46, 56, 57, 60, 70, 70, 71, 74, 77, 81, 87, 87, 104, 114, 120, 121, 121, 134, 154, 155, 164, 166, 170, 175, 176, 178, 187, 193, 211, 214, 216, 226, 236, 241, 256, 259, 274, 278, 278, 285, 292, 305, 321, 324, 346, 355, 360, 368, 368, 377, 389, 403, 408, 420, 422, 432, 436, 441, 449, 521, 540, 543, 549, 558, 569, 578, 598, 624, 631, 642, 651, 789, 789, 918, 920], "ζ = 1/2*": [-42, -21, 3, 4, 14, 24, 32, 37, 46, 49, 55, 59, 64, 67, 70, 73, 74, 76, 82, 85, 89, 104, 115, 120, 124, 124, 134, 142, 154, 159, 163, 169, 174, 176, 189, 190, 192, 207, 211, 213, 229, 237, 241, 255, 259, 269, 278, 283, 285, 297, 305, 321, 323, 347, 355, 355, 366, 373, 378, 388, 403, 411, 420, 422, 432, 433, 443, 449, 522, 540, 543, 549, 558, 569, 578, 598, 624, 631, 642, 651, 789, 789, 918, 920], "ζ = 1": [-38, -22, -22, 6, 16, 32, 37, 39, 49, 50, 54, 57, 67, 68, 68, 71, 72, 74, 82, 89, 93, 104, 116, 120, 127, 130, 131, 134, 147, 152, 162, 168, 170, 184, 188, 193, 197, 201, 208, 211, 232, 237, 241, 255, 259, 266, 278, 285, 285, 304, 306, 316, 325, 347, 351, 355, 364, 376, 379, 387, 402, 416, 420, 422, 429, 432, 444, 449, 523, 540, 543, 549, 558, 569, 578, 598, 624, 631, 641, 652, 789, 789, 918, 920]}, "(0, ζ, 0)": {"ζ = 0": [-45, -20, 0, 0, 0, 29, 37, 38, 42, 46, 57, 59, 60, 70, 70, 71, 74, 77, 83, 87, 90, 104, 114, 117, 120, 121, 147, 154, 155, 166, 170, 175, 176, 178, 187, 187, 193, 204, 211, 226, 236, 241, 251, 256, 274, 278, 278, 285, 292, 305, 314, 321, 322, 346, 355, 360, 368, 373, 377, 389, 403, 408, 422, 426, 432, 436, 442, 449, 454, 521, 540, 549, 558, 565, 569, 624, 631, 637, 642, 740, 752, 789, 918, 921], "ζ = 1/2*": [17, 22, 37, 38, 43, 44, 48, 49, 59, 65, 66, 73, 75, 80, 88, 91, 111, 120, 120, 122, 122, 122, 135, 135, 137, 138, 147, 151, 166, 172, 173, 175, 182, 195, 195, 199, 202, 213, 227, 228, 236, 239, 243, 258, 259, 275, 291, 296, 300, 308, 310, 334, 353, 355, 361, 362, 363, 366, 390, 390, 405, 405, 422, 424, 430, 432, 443, 460, 468, 470, 546, 546, 587, 597, 601, 607, 635, 638, 677, 678, 840, 851, 870, 881], "ζ = 1": [-38, -22, -22, 6, 16, 32, 37, 39, 49, 50, 54, 57, 67, 68, 68, 71, 72, 74, 82, 89, 93, 104, 116, 120, 127, 130, 131, 134, 147, 152, 162, 168, 170, 184, 188, 193, 197, 201, 208, 211, 232, 237, 241, 255, 259, 266, 278, 285, 285, 304, 306, 316, 325, 347, 351, 355, 364, 376, 379, 387, 402, 416, 420, 422, 429, 432, 444, 449, 523, 540, 543, 549, 558, 569, 578, 598, 624, 631, 641, 652, 789, 789, 918, 920]}, "(0, 0, ζ)": {"ζ = 0": [-20, 0, 0, 0, 29, 36, 37, 38, 39, 46, 56, 59, 60, 70, 70, 71, 74, 76, 77, 87, 87, 104, 114, 117, 120, 134, 147, 154, 155, 166, 170, 173, 176, 178, 187, 187, 193, 211, 216, 226, 236, 241, 251, 256, 274, 278, 278, 285, 292, 305, 310, 314, 321, 324, 346, 360, 368, 373, 377, 389, 403, 408, 422, 427, 432, 436, 441, 449, 454, 521, 540, 549, 565, 569, 578, 624, 627, 642, 651, 723, 740, 789, 918, 920], "ζ = 1/4*": [24, 35, 37, 37, 43, 48, 50, 50, 54, 65, 67, 68, 69, 84, 94, 100, 100, 101, 101, 106, 109, 113, 123, 126, 128, 137, 140, 148, 154, 155, 169, 181, 183, 187, 193, 194, 208, 217, 218, 229, 233, 240, 249, 264, 266, 274, 290, 297, 298, 308, 314, 324, 324, 339, 342, 364, 366, 375, 384, 385, 393, 415, 423, 432, 435, 438, 443, 447, 465, 501, 511, 536, 580, 589, 615, 625, 637, 643, 654, 703, 772, 811, 904, 906], "ζ = 1/2": [38, 38, 45, 45, 54, 54, 56, 56, 60, 60, 77, 77, 77, 77, 96, 96, 115, 115, 122, 122, 125, 125, 131, 131, 148, 148, 161, 161, 164, 164, 181, 181, 190, 190, 208, 208, 209, 209, 216, 216, 230, 230, 239, 239, 283, 283, 296, 296, 302, 302, 332, 332, 352, 352, 359, 359, 370, 370, 383, 383, 399, 399, 425, 425, 432, 432, 459, 459, 483, 483, 513, 513, 603, 603, 611, 611, 648, 648, 670, 670, 853, 853, 864, 864]}}, "density_of_states": {"bin_width_cm-1": 50, "percent_of_modes": [7, 13, 12, 9, 8, 8, 8, 7, 7, 4, 3, 3, 3, 3, 0, 1, 1, 2, 1], "percent_imaginary": 0.3}, "mean_frequency_cm-1": null, "zero_point_energy_meV_per_atom": null, "vibrational_entropy_J_per_K_mol_atoms": null, "isochoric_heat_capacity_J_per_K_mol_atoms": null}, "ground_state": {"method": "r²SCAN", "program": "our DFT code", "energy_above_hull_meV_per_atom": 12, "magnetic_order": "none"}, "notes_on_the_results": {"notes": ["There are imaginary modes at 2 of the 6 wavevectors that were calculated. The lowest calculated mode is 45i cm⁻¹ at Γ. It has 56% of its kinetic energy on O, 18% on Bi, 13% on Ta and 12% on Pb, and moves the atoms mostly along c. O moves furthest. So the crystal would distort at 0 K, unless zero-point motion prevents it. Heat can make such a structure stable, which harmonic phonons can't show.", "The sums over the modes don't count as values, since they need every mode to be real. With every imaginary mode, which is 0.3% of all, taken as a real one of the same size, the sums over the zone give a mean frequency of 297 cm⁻¹, a zero-point energy of 55.2 meV per atom, and at 298 K an entropy of 26.8 and a heat capacity of 20.3 J/(K·mol of atoms).", "The remaining notes are on the crystal's structure and ground state.", "Another structure of this formula, one built by analogy with a form of PbBi₂Nb₂O₉, in space group Cmc2_1, lies 6 meV per atom below the crystal.", "Without spin–orbit coupling, a wide gap in r²SCAN of an oxide of Bi is typically within about 10% of the measured edge of absorption."]}, "run_times": {"this_property": ["Our DFT code, r²SCAN single point (28 atoms, 72 k-points): 47 s on 4 vCPUs (AMD EPYC).", "Our DFT code, r²SCAN single point, 111 runs: from 20 s (28 atoms, 72 k-points) to 97 s (56 atoms, 36 k-points) on 16 vCPUs (AMD EPYC), summing to 1.8 h.", "Our DFT code, r²SCAN DFPT permittivity and Born charges with their ground state (28 atoms, 48 k-points, further k-points of its own for the field's response): 59 s on 16 vCPUs (AMD EPYC).", "phonopy, phonon spectrum and thermal properties from given force constants (28 atoms): 6 s on 4 vCPUs (AMD EPYC).", "phonopy, phonon density of states from given force constants (28 atoms): 3 s on 4 vCPUs (AMD EPYC).", "phonopy, phonon dispersion from given force constants (28 atoms): 1 s on 4 vCPUs (AMD EPYC).", "Together these used 29 vCPU-hours."]}}